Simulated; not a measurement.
{"formula": "Ti3Ta2Mo3", "space_group": "Immm", "property": "electric field gradients and quadrupole couplings", "method": {"name": "r²SCAN", "program": "dft", "known_error": "In our tests on 74 crystals, 83 quadrupole couplings of various elements lay typically 10% from the measured ones, and within 25% four times in five, though small ones can be far off."}, "notes": ["The gradients are for atoms at rest. Vzz is the tensor's principal value of largest size. A coupling is the size of eQVzz/h, for the isotope's tabulated quadrupole moment Q (Stone, IAEA, INDC(NDS)-0833, 2021). A site's number counts its element's sites in the structure's order.", "Spin–orbit coupling is left out, which can move the gradients at and beside Ta. In our tests it moved some heavy elements' by next to nothing, and Bi's in Bi₂Se₃ by over half."], "caution": "Some of these results are doubtful; see the notes after them.", "structure": {"cell": {"a": 3.248, "b": 4.701, "c": 17.267}, "sites": [["Ti", "2a", 0, 0, 0], ["Ti", "4j", 0.5, 0, 0.3822], ["Ta", "4i", 0, 0, 0.2426], ["Mo", "2c", 0.5, 0.5, 0], ["Mo", "4j", 0.5, 0, 0.1229]], "relaxed_in": "r²SCAN", "starting_structure": "a calculated one from the Alexandria database"}, "values": {"sites": {"Ti1": {"Vzz_1e21_V_per_m2": -1.79, "asymmetry": 0.83, "Vzz_axis": "along b", "isotope": "49Ti", "quadrupole_coupling_size_MHz": 10.7, "highest_NQR_line_MHz": 2.11}, "Ti2": {"Vzz_1e21_V_per_m2": -1.4, "asymmetry": 0.2, "Vzz_axis": "along b", "isotope": "49Ti", "quadrupole_coupling_size_MHz": 8.34, "highest_NQR_line_MHz": 1.78}, "Ta": {"Vzz_1e21_V_per_m2": 6.74, "asymmetry": 0.01, "isotope": "181Ta", "quadrupole_coupling_size_MHz": 516, "highest_NQR_line_MHz": 111}, "Mo1": {"Vzz_1e21_V_per_m2": 8.86, "asymmetry": 0.87, "isotope": "95Mo", "quadrupole_coupling_size_MHz": 4.71, "highest_NQR_line_MHz": 1.27}, "Mo2": {"Vzz_1e21_V_per_m2": 5.46, "asymmetry": 0.32, "isotope": "95Mo", "quadrupole_coupling_size_MHz": 2.91, "highest_NQR_line_MHz": 0.855}}}, "ground_state": {"method": "r²SCAN", "program": "dft", "energy_above_hull_meV_per_atom": 94, "magnetic_order": "none"}, "notes_on_the_results": {"notes": ["At Ta, Mo1 and Mo2, a coarser mesh of k-points may change the gradient by up to a quarter, or by 0.04 × 10²¹ V/m² where it is small.", "Where the asymmetry is near 1, Vzz's sign and axis say little."]}, "run_times": {"this_property": ["r²SCAN single point with electric field gradients, 2 runs (8 atoms): 8 s (1,620 k-points) and 12 s (3,125 k-points) on 16 vCPUs (AMD EPYC)."]}}